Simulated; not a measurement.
{"material": "amorphous Mg₀.₈Si₀.₂O₁.₂ on monolayer MoSe₂", "family": "amorphous insulators on monolayer channels", "design": {"channel": "MoSe2", "host": "Mg", "guest": "Si", "share": 0.2, "nitrogen": 0}, "what": "one periodic stack of amorphous Mg₀.₈Si₀.₂O₁.₂ and monolayer MoSe₂, with two interfaces", "formula": "Mg56Mo12H8O88Se24Si14", "method": "A stack is periodic, with one perfect trigonal prismatic sheet of 12 formula units between the two faces of a film of the insulator. The film was melted and quenched alone by the learned potential PET-MAD, with every mass set to 25 u, and four hydrogens on each face, which extra anions balance (two H₂O in an oxide). Restraints kept it within 21 Å, the anions apart, and each hydrogen on an anion near its face. That potential, with D3's dispersion, laid the sheet on the film and set the stack's height. Then r²SCAN+rVV10 relaxed its atoms for up to about eight steps at Γ, and r²SCAN at one other k-point lined up the sheet and the film's middle by the potentials at their atoms. The insulator's edges are medians over 6 cells of the glass alone, which PET-MAD quenched and r²SCAN relaxed. They are from PBE0 with 1/ε∞ of exact exchange, in one snapshot of PET-MAD's zero-point and 300 K vibrations. The sheet is cut from the 2H crystal, as r²SCAN+rVV10 relaxes that. Its edges are the free sheet's in HSE06, each moved as spin–orbit coupling moves r²SCAN's. The code is our DFT code, but for the crystal, the spin–orbit shifts and the glass's ε∞, which are VASP's.", "check_against_measurements": {"summary": "This method failed its check, against 20 barriers for holes by photoemission on MoS₂ and WS₂ of one or more layers. A change of insulator was 1.31 eV off (root mean square), where 0.5 was allowed and predicting no change gives 1.28. The values were 1.0 eV off, and the worst, one each of TiO₂ and ZnO, 2.5 eV. Three changes of channel on silica were 0.95 eV off, against 0.57. Six conduction edges by internal photoemission were from 0.4 eV too low to 1.4 eV too high. These figures are from before hydrogen was tethered to the anions in the melt. The channel's gap, which the barrier for electrons subtracts, is unchecked, as are the density, the permittivity and the bonds.", "properties": {}}, "caveats": ["The barriers rest on the dipoles of the film's faces, which the potential and the assumed amount of hydrogen set, and the standard errors leave that out. The potential feels no long-range field, and nothing keeps a film unpolarised. So a stack's barriers are for the film's middle, between faces whose own can differ by 2 eV. An insulator that is grown on a sheet may meet it quite differently, and its screening of the sheet's gap isn't included.", "A stack has a gap if r²SCAN gives it over 0.3 eV at its one k-point. The others are averaged in, and the mean is unsound if they are the majority.", "By our own rule, a cell is partly crystallised if its cations' strongest Bragg peak is over half a perfect crystal's. Glassy ones have 0.15 to 0.4 of it, and some lie between.", "The hybrid's gaps of these glasses can miss those of real films by about 2 eV either way. Silica's is 9.9 eV against a measured 8.9 (Afanas'ev and Stesmans, 2000).", "The quick quench leaves defects in some films, such as molecules of water, or silicon with under four anions."], "this_stack": {"electron_barrier_ev": 2.827, "hole_barrier_ev": 1.99, "r2scan_gap_at_one_k_point_ev": 1.26}, "mean_of_all_stacks": {"electron_barrier_ev": 2.784, "hole_barrier_ev": 2.032, "percent_with_a_gap": 100.0}, "partly_crystallised": false, "strongest_bragg_peak_of_the_cations": 0.179, "closest_pair_across_without_hydrogen": {"atoms": "Se–O", "angstrom": 3.15}, "hydrogens_on_no_anion": 0, "oxygens_with_two_or_more_hydrogens": 0, "silicons_with_under_four_anions": 0, "quench_ps": 15.9, "structure_from_learned_potential": {"lattice_angstrom": [[11.46, 0.0, 0.0], [-5.73, 9.924, 0.0], [0.0, 0.0, 26.844]], "sites_fractional": [["Mo", 0.1611, 0.6618, 0.0698], ["Se", 0.8273, 0.3303, 0.0083], ["Se", 0.8285, 0.3289, 0.1317], ["Mo", 0.3272, 0.996, 0.0701], ["Se", 0.9936, 0.6629, 0.0093], ["Se", 0.9956, 0.6633, 0.1319], ["Mo", 0.1622, 0.1637, 0.0701], ["Se", 0.8287, 0.8295, 0.0089], ["Se", 0.8302, 0.8323, 0.1325], ["Mo", 0.3283, 0.4968, 0.0704], ["Se", 0.9964, 0.1633, 0.0078], ["Se", 0.9958, 0.1642, 0.1314], ["Mo", 0.4957, 0.8295, 0.0706], ["Se", 0.1625, 0.4964, 0.0078], ["Se", 0.1594, 0.4948, 0.131], ["Mo", 0.495, 0.3316, 0.0706], ["Se", 0.1619, 0.9966, 0.0083], ["Se", 0.1623, 0.9976, 0.1321], ["Mo", 0.6629, 0.665, 0.0715], ["Se", 0.3292, 0.3311, 0.0089], ["Se", 0.3278, 0.3302, 0.1321], ["Mo", 0.8303, 0.9971, 0.07], ["Se", 0.4965, 0.6636, 0.0092], ["Se", 0.4945, 0.6635, 0.1325], ["Mo", 0.662, 0.1632, 0.07], ["Se", 0.3294, 0.8298, 0.0086], ["Se", 0.3263, 0.8278, 0.1312], ["Mo", 0.8276, 0.4963, 0.0708], ["Se", 0.494, 0.1635, 0.009], ["Se", 0.4948, 0.1637, 0.1311], ["Mo", 0.9956, 0.8313, 0.0706], ["Se", 0.6618, 0.4991, 0.0098], ["Se", 0.6621, 0.4971, 0.1329], ["Mo", 0.9949, 0.3293, 0.0694], ["Se", 0.6619, 0.9963, 0.0085], ["Se", 0.6639, 0.9974, 0.1313], ["O", 0.6565, 0.1024, 0.6609], ["O", 0.2628, 0.7942, 0.7171], ["Mg", 0.4387, 0.517, 0.6666], ["O", 0.7499, 0.5858, 0.7424], ["O", 0.7046, 0.1635, 0.3035], ["Mg", 0.2997, 0.3992, 0.5497], ["O", 0.3528, 0.2985, 0.892], ["Mg", 0.7643, 0.5027, 0.2883], ["O", 0.1006, 0.4087, 0.3167], ["O", 0.9735, 0.401, 0.5312], ["O", 0.5419, 0.4041, 0.6592], ["O", 0.2821, 0.0587, 0.5646], ["Si", 0.4308, 0.1744, 0.5489], ["Mg", 0.0177, 0.1341, 0.6754], ["Mg", 0.1316, 0.3834, 0.6305], ["Mg", 0.545, 0.1734, 0.3223], ["Mg", 0.2952, 0.8461, 0.3512], ["O", 0.3141, 0.3933, 0.4776], ["Mg", 0.2938, 0.9074, 0.6573], ["O", 0.2191, 0.0189, 0.8002], ["Si", 0.4914, 0.3227, 0.8659], ["Mg", 0.93, 0.243, 0.411], ["O", 0.4505, 0.7098, 0.479], ["O", 0.122, 0.324, 0.4039], ["O", 0.4005, 0.6494, 0.8786], ["Si", 0.4833, 0.8544, 0.456], ["Mg", 0.6447, 0.0046, 0.2638], ["O", 0.0945, 0.8043, 0.6336], ["O", 0.5779, 0.7134, 0.6879], ["Mg", 0.9519, 0.5652, 0.3667], ["O", 0.5913, 0.6318, 0.3336], ["O", 0.7856, 0.9588, 0.2643], ["Mg", 0.1181, 0.5684, 0.277], ["O", 0.4541, 0.1556, 0.4898], ["Si", 0.0985, 0.3877, 0.8198], ["Mg", 0.8878, 0.3138, 0.3188], ["Mg", 0.1769, 0.2264, 0.4481], ["O", 0.6031, 0.3622, 0.3232], ["O", 0.8981, 0.876, 0.4588], ["O", 0.8617, 0.9597, 0.7936], ["O", 0.8187, 0.502, 0.6061], ["O", 0.1477, 0.9058, 0.4681], ["O", 0.3037, 0.3455, 0.337], ["O", 0.6893, 0.3102, 0.719], ["O", 0.8489, 0.0904, 0.3671], ["Mg", 0.178, 0.5903, 0.7158], ["Mg", 0.9486, 0.6786, 0.7462], ["O", 0.1676, 0.7761, 0.9], ["O", 0.009, 0.8684, 0.5476], ["Mg", 0.22, 0.3515, 0.7456], ["Mg", 0.5714, 0.4674, 0.5881], ["O", 0.6835, 0.6066, 0.5358], ["Mg", 0.241, 0.1446, 0.3452], ["O", 0.0812, 0.0278, 0.6416], ["O", 0.0523, 0.1513, 0.7469], ["Si", 0.3644, 0.8619, 0.7633], ["O", 0.9159, 0.6191, 0.4532], ["O", 0.0934, 0.4932, 0.8556], ["O", 0.3535, 0.8598, 0.595], ["O", 0.2467, 0.3942, 0.8177], ["Mg", 0.0296, 0.6016, 0.6306], ["O", 0.9266, 0.4948, 0.2956], ["O", 0.564, 0.1938, 0.5788], ["Mg", 0.9234, 0.7642, 0.41], ["O", 0.5795, 0.437, 0.4253], ["Mg", 0.1289, 0.7343, 0.4471], ["Mg", 0.4313, 0.315, 0.4657], ["Si", 0.0011, 0.8669, 0.6546], ["Mg", 0.5471, 0.9729, 0.5734], ["Mg", 0.8605, 0.6859, 0.5713], ["Si", 0.1137, 0.5466, 0.5275], ["O", 0.287, 0.6219, 0.2418], ["Si", 0.507, 0.7101, 0.7403], ["O", 0.8332, 0.0204, 0.6481], ["Mg", 0.1404, 0.8425, 0.8378], ["Mg", 0.0373, 0.966, 0.7736], ["Mg", 0.6521, 0.0394, 0.3651], ["Mg", 0.3569, 0.6869, 0.5994], ["O", 0.8768, 0.3795, 0.3931], ["Mg", 0.9103, 0.9976, 0.3212], ["O", 0.489, 0.9864, 0.2295], ["O", 0.8151, 0.1575, 0.7553], ["O", 0.0865, 0.6589, 0.5522], ["Mg", 0.3487, 0.2352, 0.6795], ["O", 0.0806, 0.4178, 0.759], ["Mg", 0.13, 0.094, 0.5739], ["Mg", 0.0524, 0.8212, 0.3043], ["Mg", 0.9473, 0.2084, 0.5333], ["O", 0.3483, 0.0466, 0.3265], ["O", 0.79, 0.1677, 0.5781], ["Mg", 0.1883, 0.8574, 0.5649], ["Mg", 0.7583, 0.496, 0.6796], ["O", 0.731, 0.3551, 0.4901], ["O", 0.8493, 0.14, 0.4695], ["Mg", 0.6315, 0.1603, 0.4712], ["Mg", 0.896, 0.3513, 0.7239], ["O", 0.5781, 0.8202, 0.5851], ["O", 0.3498, 0.8544, 0.4273], ["Si", 0.917, 0.1178, 0.7827], ["O", 0.8237, 0.8353, 0.3655], ["Mg", 0.7743, 0.7447, 0.787], ["Si", 0.2127, 0.4116, 0.3553], ["O", 0.1937, 0.7711, 0.2864], ["O", 0.4431, 0.5431, 0.5933], ["O", 0.0847, 0.0941, 0.5006], ["Si", 0.3726, 0.123, 0.7859], ["O", 0.5783, 0.6883, 0.7883], ["Mg", 0.7047, 0.8302, 0.6372], ["Si", 0.0323, 0.9344, 0.4928], ["Mg", 0.6347, 0.1082, 0.7349], ["Si", 0.8017, 0.1403, 0.6372], ["O", 0.5948, 0.3445, 0.9115], ["Mg", 0.24, 0.6676, 0.8707], ["Mg", 0.5993, 0.4062, 0.76], ["O", 0.087, 0.7591, 0.3754], ["O", 0.284, 0.7975, 0.8137], ["Mg", 0.6788, 0.3554, 0.394], ["O", 0.8326, 0.7059, 0.282], ["Mg", 0.7206, 0.5267, 0.4769], ["Si", 0.7537, 0.6966, 0.334], ["O", 0.9681, 0.5491, 0.7025], ["O", 0.9657, 0.7806, 0.8072], ["O", 0.1303, 0.5682, 0.4658], ["Mg", 0.4967, 0.7275, 0.3559], ["O", 0.3197, 0.5654, 0.3768], ["O", 0.3561, 0.5758, 0.7323], ["O", 0.9406, 0.273, 0.6605], ["O", 0.2931, 0.1704, 0.4155], ["O", 0.4843, 0.8711, 0.3183], ["O", 0.984, 0.2271, 0.8289], ["O", 0.2472, 0.3334, 0.6745], ["O", 0.9941, 0.8539, 0.7141], ["Mg", 0.5689, 0.2172, 0.6547], ["Mg", 0.4366, 0.5414, 0.8306], ["O", 0.4315, 0.3178, 0.5483], ["O", 0.7958, 0.5966, 0.3643], ["Mg", 0.5562, 0.6825, 0.538], ["Mg", 0.3326, 0.033, 0.4403], ["Mg", 0.5011, 0.4403, 0.3578], ["O", 0.1864, 0.5695, 0.643], ["O", 0.5975, 0.881, 0.4119], ["O", 0.545, 0.9733, 0.4968], ["O", 0.4408, 0.0314, 0.7637], ["O", 0.0801, 0.0024, 0.315], ["Mg", 0.914, 0.4483, 0.4646], ["Mg", 0.2934, 0.5413, 0.4533], ["Mg", 0.777, 0.3393, 0.5615], ["O", 0.2452, 0.5451, 0.5456], ["O", 0.5458, 0.4472, 0.8275], ["Mg", 0.8032, 0.9658, 0.429], ["O", 0.5841, 0.1514, 0.3976], ["O", 0.8481, 0.7766, 0.6318], ["O", 0.4995, 0.8504, 0.7505], ["O", 0.115, 0.2604, 0.5764], ["O", 0.3948, 0.2502, 0.7519], ["O", 0.3843, 0.0951, 0.6677], ["Mg", 0.3627, 0.8108, 0.2548], ["O", 0.4704, 0.191, 0.8344], ["H", 0.4893, 0.0256, 0.1978], ["H", 0.3103, 0.0126, 0.2939], ["H", 0.7944, 0.9041, 0.2391], ["H", 0.3172, 0.5658, 0.2271], ["H", 0.4814, 0.7307, 0.8875], ["H", 0.1015, 0.7415, 0.926], ["H", 0.6746, 0.3413, 0.9032], ["H", 0.2888, 0.3052, 0.8698]]}, "structure_after_r2scan": {"lattice_angstrom": [[11.46, 0.0, 0.0], [-5.73, 9.924, 0.0], [0.0, 0.0, 26.844]], "sites_fractional": [["Mo", 0.1442, 0.6709, 0.0756], ["Se", 0.8101, 0.3382, 0.0133], ["Se", 0.8109, 0.3381, 0.1373], ["Mo", 0.3102, 0.0043, 0.0758], ["Se", 0.9773, 0.6714, 0.0141], ["Se", 0.9774, 0.6712, 0.1376], ["Mo", 0.1449, 0.1721, 0.0756], ["Se", 0.8115, 0.8383, 0.0136], ["Se", 0.8121, 0.8391, 0.1376], ["Mo", 0.3104, 0.505, 0.0758], ["Se", 0.9784, 0.1717, 0.0132], ["Se", 0.9783, 0.1724, 0.1374], ["Mo", 0.4781, 0.8381, 0.0761], ["Se", 0.1447, 0.5052, 0.0132], ["Se", 0.142, 0.5031, 0.1373], ["Mo", 0.4773, 0.3397, 0.0753], ["Se", 0.1447, 0.0051, 0.0135], ["Se", 0.1443, 0.0053, 0.1378], ["Mo", 0.6452, 0.6722, 0.0759], ["Se", 0.3107, 0.3394, 0.0135], ["Se", 0.3107, 0.3388, 0.1377], ["Mo", 0.8124, 0.0054, 0.0754], ["Se", 0.4779, 0.6718, 0.0139], ["Se", 0.4785, 0.6713, 0.1376], ["Mo", 0.6442, 0.1718, 0.0754], ["Se", 0.3119, 0.8381, 0.0139], ["Se", 0.3101, 0.8373, 0.1375], ["Mo", 0.8102, 0.5046, 0.0756], ["Se", 0.4761, 0.171, 0.0137], ["Se", 0.4773, 0.1734, 0.1364], ["Mo", 0.9782, 0.8388, 0.0758], ["Se", 0.6441, 0.5063, 0.0137], ["Se", 0.6444, 0.505, 0.1378], ["Mo", 0.9772, 0.338, 0.075], ["Se", 0.6443, 0.0045, 0.0138], ["Se", 0.6468, 0.0058, 0.1372], ["O", 0.6624, 0.1026, 0.6594], ["O", 0.2668, 0.7935, 0.7179], ["Mg", 0.442, 0.5124, 0.6663], ["O", 0.7534, 0.5808, 0.743], ["O", 0.7226, 0.1746, 0.2995], ["Mg", 0.3007, 0.3967, 0.5487], ["O", 0.36, 0.3005, 0.8972], ["Mg", 0.7746, 0.5087, 0.2844], ["O", 0.1165, 0.42, 0.3097], ["O", 0.9747, 0.3931, 0.5284], ["O", 0.5456, 0.3999, 0.6586], ["O", 0.2846, 0.0432, 0.5653], ["Si", 0.4262, 0.1663, 0.5473], ["Mg", 0.0187, 0.1253, 0.6752], ["Mg", 0.1376, 0.3791, 0.6323], ["Mg", 0.5465, 0.1669, 0.3091], ["Mg", 0.3016, 0.8538, 0.3502], ["O", 0.3035, 0.3859, 0.4766], ["Mg", 0.2992, 0.9049, 0.6564], ["O", 0.2224, 0.0156, 0.8015], ["Si", 0.4952, 0.3204, 0.8691], ["Mg", 0.9462, 0.2488, 0.4037], ["O", 0.4546, 0.7103, 0.4758], ["O", 0.1377, 0.3363, 0.3971], ["O", 0.4059, 0.6476, 0.878], ["Si", 0.4908, 0.8563, 0.4525], ["Mg", 0.6553, 0.015, 0.2605], ["O", 0.0969, 0.7965, 0.6347], ["O", 0.576, 0.7099, 0.687], ["Mg", 0.9538, 0.5666, 0.3659], ["O", 0.6009, 0.6396, 0.3294], ["O", 0.7854, 0.9554, 0.2603], ["Mg", 0.1334, 0.5847, 0.2752], ["O", 0.4392, 0.1531, 0.4863], ["Si", 0.101, 0.3805, 0.8212], ["Mg", 0.9026, 0.3262, 0.3129], ["Mg", 0.1426, 0.2136, 0.4514], ["O", 0.6095, 0.3609, 0.3149], ["O", 0.9013, 0.8714, 0.4589], ["O", 0.8653, 0.9545, 0.7941], ["O", 0.8181, 0.4891, 0.6059], ["O", 0.1418, 0.8899, 0.4667], ["O", 0.3173, 0.3547, 0.331], ["O", 0.6932, 0.3069, 0.7193], ["O", 0.855, 0.0901, 0.3633], ["Mg", 0.1807, 0.5876, 0.717], ["Mg", 0.9518, 0.6742, 0.746], ["O", 0.1638, 0.7636, 0.9013], ["O", 0.0039, 0.8417, 0.5467], ["Mg", 0.223, 0.3472, 0.7466], ["Mg", 0.5667, 0.4584, 0.587], ["O", 0.6798, 0.5913, 0.533], ["Mg", 0.2392, 0.152, 0.3437], ["O", 0.0797, 0.0182, 0.6403], ["O", 0.0544, 0.1463, 0.7468], ["Si", 0.3682, 0.8595, 0.7642], ["O", 0.9154, 0.6075, 0.4465], ["O", 0.0962, 0.4836, 0.8588], ["O", 0.3565, 0.8519, 0.5942], ["O", 0.2492, 0.3869, 0.8192], ["Mg", 0.0329, 0.5936, 0.6309], ["O", 0.9403, 0.5081, 0.2926], ["O", 0.5637, 0.185, 0.5741], ["Mg", 0.9318, 0.7657, 0.4092], ["O", 0.5745, 0.4229, 0.4195], ["Mg", 0.1344, 0.7275, 0.4438], ["Mg", 0.412, 0.3063, 0.4572], ["Si", 0.0008, 0.8577, 0.6539], ["Mg", 0.5487, 0.9674, 0.5702], ["Mg", 0.8557, 0.6687, 0.5707], ["Si", 0.115, 0.539, 0.5264], ["O", 0.3047, 0.6477, 0.2385], ["Si", 0.5094, 0.7062, 0.7406], ["O", 0.8341, 0.0135, 0.648], ["Mg", 0.1436, 0.8374, 0.8384], ["Mg", 0.0411, 0.9611, 0.7735], ["Mg", 0.6616, 0.046, 0.3617], ["Mg", 0.3599, 0.6805, 0.5993], ["O", 0.8825, 0.3772, 0.3881], ["Mg", 0.9157, 0.0004, 0.3161], ["O", 0.4942, 0.0305, 0.2399], ["O", 0.8168, 0.1515, 0.7551], ["O", 0.0844, 0.6464, 0.5531], ["Mg", 0.3595, 0.2345, 0.6817], ["O", 0.0833, 0.4131, 0.7608], ["Mg", 0.1483, 0.0993, 0.5762], ["Mg", 0.0565, 0.8257, 0.3009], ["Mg", 0.9609, 0.2085, 0.5342], ["O", 0.3511, 0.0525, 0.3291], ["O", 0.797, 0.1616, 0.5764], ["Mg", 0.1858, 0.8434, 0.5649], ["Mg", 0.7597, 0.4906, 0.6795], ["O", 0.7322, 0.3459, 0.4873], ["O", 0.9317, 0.1539, 0.4635], ["Mg", 0.6066, 0.1599, 0.4663], ["Mg", 0.8991, 0.3466, 0.7242], ["O", 0.5862, 0.8188, 0.5819], ["O", 0.3553, 0.8541, 0.4247], ["Si", 0.919, 0.1122, 0.7826], ["O", 0.8373, 0.8395, 0.3629], ["Mg", 0.7788, 0.7418, 0.7863], ["Si", 0.2272, 0.4222, 0.3493], ["O", 0.2032, 0.7854, 0.2839], ["O", 0.4464, 0.5414, 0.5928], ["O", 0.0985, 0.0801, 0.5061], ["Si", 0.3771, 0.1198, 0.7885], ["O", 0.5836, 0.6844, 0.7878], ["Mg", 0.7062, 0.8237, 0.6359], ["Si", 0.0319, 0.9214, 0.495], ["Mg", 0.6377, 0.107, 0.7336], ["Si", 0.8063, 0.1354, 0.636], ["O", 0.6005, 0.3433, 0.9144], ["Mg", 0.2424, 0.6609, 0.8705], ["Mg", 0.6069, 0.402, 0.7622], ["O", 0.0929, 0.7609, 0.3727], ["O", 0.2867, 0.793, 0.8145], ["Mg", 0.6801, 0.3491, 0.3853], ["O", 0.841, 0.7127, 0.2782], ["Mg", 0.7163, 0.5132, 0.4726], ["Si", 0.7628, 0.7019, 0.3306], ["O", 0.9724, 0.5444, 0.7031], ["O", 0.9697, 0.7758, 0.8075], ["O", 0.1337, 0.5634, 0.4646], ["Mg", 0.5081, 0.7372, 0.3518], ["O", 0.331, 0.5762, 0.3713], ["O", 0.3582, 0.5718, 0.7352], ["O", 0.9445, 0.2675, 0.6602], ["O", 0.2656, 0.1604, 0.4148], ["O", 0.4995, 0.8838, 0.3142], ["O", 0.9854, 0.2199, 0.8294], ["O", 0.2541, 0.3297, 0.6759], ["O", 0.9926, 0.8485, 0.7138], ["Mg", 0.5744, 0.2149, 0.6517], ["Mg", 0.4397, 0.5374, 0.8298], ["O", 0.4193, 0.3046, 0.5519], ["O", 0.7969, 0.5952, 0.3597], ["Mg", 0.5594, 0.6787, 0.5356], ["Mg", 0.3109, 0.0274, 0.438], ["Mg", 0.5127, 0.4444, 0.3504], ["O", 0.1923, 0.5648, 0.6446], ["O", 0.6071, 0.8853, 0.409], ["O", 0.5549, 0.9786, 0.4928], ["O", 0.4459, 0.0289, 0.7665], ["O", 0.0865, 0.0084, 0.3092], ["Mg", 0.9154, 0.4398, 0.4614], ["Mg", 0.2958, 0.5385, 0.4485], ["Mg", 0.7785, 0.3302, 0.5589], ["O", 0.2469, 0.5408, 0.5458], ["O", 0.5496, 0.4428, 0.8298], ["Mg", 0.8222, 0.9686, 0.4244], ["O", 0.5883, 0.1515, 0.3927], ["O", 0.8471, 0.7645, 0.6314], ["O", 0.502, 0.8459, 0.7517], ["O", 0.1217, 0.2585, 0.578], ["O", 0.4031, 0.2476, 0.7542], ["O", 0.3923, 0.0926, 0.6686], ["Mg", 0.3736, 0.8357, 0.2536], ["O", 0.4694, 0.1855, 0.8386], ["H", 0.4898, 0.075, 0.2099], ["H", 0.3008, 0.0179, 0.2985], ["H", 0.7855, 0.8883, 0.2388], ["H", 0.3424, 0.5917, 0.2311], ["H", 0.4866, 0.7334, 0.882], ["H", 0.0879, 0.7181, 0.9231], ["H", 0.6815, 0.3434, 0.9051], ["H", 0.2944, 0.3043, 0.875]]}, "definitions": "The barrier for holes is the channel's valence edge less the insulator's, and that for electrons is the insulator's conduction edge less the channel's. By our own rule, the glass's valence edge passes over one filled level for every 20 anions, which in oxides usually puts it 0.2 to 0.7 eV under the highest, and with nitrogen can put it further. Its conduction edge passes over up to as many empty levels that are spread over fewer than ten atoms.", "run_times": ["r²SCAN and HSE06 on the channel in our DFT code, 2 runs (3 to 12 atoms): 10 to 58 s each on 16 vCPUs (AMD EPYC).", "melt, quench and vibrations of the glass with PET-MAD, 6 runs (132 atoms): 2,830 to 3,625 s each on 4 vCPUs (AMD EPYC).", "r²SCAN relaxation of the glass in our DFT code, 6 runs (132 atoms): 139 to 285 s each on 16 vCPUs (AMD EPYC, Intel Xeon).", "levels of the glass in our DFT code, once with HSE06 and twice with dielectric-dependent PBE0, 6 runs (132 atoms): 309 to 537 s each on 16 vCPUs (AMD EPYC, Intel Xeon).", "melt and quench of the film with PET-MAD, 16 runs (166 atoms): 2,121 to 3,254 s each on 4 vCPUs (AMD EPYC).", "relaxation of the sheet on the film with PET-MAD and D3, 16 runs (202 atoms): 334 to 892 s each on 4 vCPUs (AMD EPYC, Intel Xeon).", "r²SCAN+rVV10 relaxation of the stack in our DFT code, 16 runs (202 atoms): 70 to 158 s each on 16 vCPUs (AMD EPYC, Intel Xeon)."]}